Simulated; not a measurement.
{"formula": "Eu2PBr", "space_group": "R-3m", "property": "magnetic ordering temperature, exchange couplings and magnons", "method": {"name": "r²SCAN+U (U = 5.4 eV on Eu) linear response, with a classical Monte Carlo", "program": "The DFT code and UppASD 6.0.2"}, "notes": ["These values belong to the calculated collinear order, which may well not be the real one, and another order would have others.", "The spins are turned slightly, with all the electrons free to relax, and the energy is mapped on E = −Σ J e·e over pairs of unit vectors, so a positive J favours parallel spins.", "The model leaves out anisotropy, which can hold a collinear order against a small gain.", "The Curie–Weiss temperature is much rougher than an ordering temperature, and can have the wrong sign where couplings compete.", "A coupling's neighbours are the number of such pairs that an atom of its first site has, on average.", "The remaining notes are on the crystal's structure and ground state.", "r²SCAN can make the volume of a compound of divalent Eu 5% too small."], "caution": "Some of these results are doubtful; see the notes after them.", "structure": {"cell": {"a": 4.286, "c": 21.364}, "sites": [["Eu", "6c", 0, 0, 0.2614], ["P", "3a", 0, 0, 0], ["Br", "3b", 0, 0, 0.5]], "relaxed_in": "r²SCAN+rVV10", "starting_structure": "a measured one from the Crystallography Open Database"}, "values": {"curie_temperature_K": null, "mean_field_temperature_K": null, "curie_weiss_temperature_K": -12, "model_keeps_the_order": false, "magnon_bandwidth_meV": null, "mean_spins_with_what_they_induce_μB": {"Eu": 7.0}, "chief_couplings": [{"pair": "Eu–Eu", "distance_Å": 3.95, "neighbours": 3, "J_meV": 0.87}, {"pair": "Eu–Eu", "distance_Å": 4.29, "neighbours": 6, "J_meV": 0.34}, {"pair": "Eu–Eu", "distance_Å": 4.74, "neighbours": 3, "J_meV": 0.06}, {"pair": "Eu–Eu", "distance_Å": 5.83, "neighbours": 3, "J_meV": -2.77}, {"pair": "Eu–Eu", "distance_Å": 6.39, "neighbours": 3, "J_meV": 0.06}, {"pair": "Eu–Eu", "distance_Å": 7.23, "neighbours": 6, "J_meV": 0.04}]}, "ground_state": {"method": "r²SCAN+rVV10", "program": "dft", "energy_above_hull_meV_per_atom": 0, "magnetic_order": "ferromagnetic"}, "notes_on_the_results": {"notes": ["Europium's couplings are weak, so they can be sensitive to the PAW data, to the U, and to the orbitals on which that acts, which here are orthogonalised pseudo-atomic ones.", "In this calculation it is an insulator, with a gap of 0.59 eV. That is judged on a k-mesh, between whose points so narrow a gap may close.", "All of one atom's couplings add up to: Eu −3.13 meV. The model fades them out between 7 and 14 Å, and each sum is of the faded ones, though the chief couplings are given whole.", "Cooled in UppASD, the model ends in another collinear order, 5.8 meV per spin below this order. In that state the Eu–Eu pairs at 4.29 Å that are parallel in this order have a mean cosine of −0.33, and the Eu–Eu pairs at 5.83 Å that are parallel in this order have a mean cosine of −1.00.", "In a classical Monte Carlo (UppASD) the cooled state orders at 15 K, against 33 K in mean field. Since that state isn't the collinear order that was calculated, neither of its temperatures is given as a value. Couplings from small turns may not hold so far from the calculated order, so they suggest only that turning some spins would lower it.", "The response is on a k-mesh of 256 points, with a smearing of 0.05 eV.", "The remaining notes are on the crystal's structure and ground state.", "Its volume ends 7% smaller than in the measured structure from which it began, which is beyond the usual error.", "r²SCAN puts europium's filled 4f states too high, which often closes a gap, and then makes its magnetic order unreliable. In that functional the crystal's electrons nearly fill whole bands, so the real one may well be a semiconductor.", "r²SCAN+rVV10 can choose the wrong magnetic order in a metal."]}, "run_times": {"this_property": ["r²SCAN+U single point (4 atoms, 196 k-points, spin-polarised, light settings): 12 s on 4 vCPUs (AMD EPYC).", "r²SCAN+U single point with exchange couplings (4 atoms, 256 k-points, spin-polarised): 3.4 min on 4 vCPUs (Intel Xeon).", "UppASD, classical Heisenberg Monte Carlo temperature scan with the model's ground state (2 spins and 194 couplings per cell, supercells of some thousands of spins): 7.4 min on 2 vCPUs (AMD EPYC).", "Together these used 29 vCPU-minutes."]}}